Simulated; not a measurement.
{"material": "amorphous SiO₂/largely crystalline HfO₂ with an oxide layer of 75% Ge and 25% Pm", "family": "dipole layers between amorphous silica and largely crystalline hafnia", "design": {"dopant": "Ge", "codopant": "Pm", "share": 25}, "added_cations_1e14_per_cm2": {"Ge": 5.44, "Pm": 1.81}, "method": "Learned potentials made this structure. NEP89 quenched the two films, and PET-MAD relaxed them, and then, with every mass set to 25 u, melted the middle of the stack at 5000 K, held it at 3200 K for 4.5 ps, cooled it to 1400 K in 9 ps and then to 100 K, and relaxed it. r²SCAN in our DFT code at 500 eV (PAW, Γ point, dipole correction) then relaxed it for up to 12 steps, towards 0.12 eV/Å. Atoms tagged 0 stayed where the potentials put them, and those tagged 2 moved as one body. The undoped stacks' and crystalline oxides' values were calculated beforehand in our DFT code, with the same PAW files. A threshold shift is the vacuum step of a blank, which is the same stack with a layer of HfO₂, less this stack's. The learned potential is poor for open 4f shells, so it melted La in place of Pm, and only the DFT relaxation tells the two apart. There Pm is trivalent, with its 4f electrons held in the core, so their levels are left out of the gap.", "check_against_measurements": "This method missed its check: for six elements, differences between mean shifts were 0.32 V off, where 0.25 was allowed and predicting no change gives 0.44. That supports a large change's direction, and not its size. The other quantities are unchecked. No measured shift was compared for Ge. No measured shift was compared for Pm.", "limits": "There is no silicon channel, gate metal or fixed charge, and the layer was put at the interface by hand. The potentials have no explicit long-range electrostatics. PET-MAD's energies favour large dipoles more than r²SCAN's do, so it probably exaggerates differences between layers. The slab's free faces can set its gap. The melt's height is fixed by an assumed volume for each oxide, which the added thickness mostly repeats.", "note": "This is one small glass. Its step scatters from glass to glass by 0.6 to 1.2 V, depending on the layer, so only the mean of many is a prediction. A state's shares are as our DFT code divides it among the atoms, and another division would give other shares.", "caution": "Some of these results are doubtful; see the notes after them.", "zero_of_the_shifts": "The blank only adds HfO₂ to HfO₂, which should shift nothing, yet its vacuum step lies 0.26 ± 0.05 V from that of the stack with no layer, for an unknown cause. So the zero of these shifts is unsure by about that much, and those from the blank were mostly more negative than the measured ones. This layer's mean shift is negative from the blank and positive from the stack with no layer, so the calculation doesn't show which way it moves a threshold.", "threshold_shift_of_all_cells_V": {"mean": -0.128, "standard_error": 0.075, "cells": 126, "mean_from_the_stack_with_no_layer": 0.147}, "r2SCAN": {"vacuum_step_hafnia_less_silica_eV": -0.64, "slab_gap_eV": 2.927, "highest_filled_state_shares": {"Si": 0.0, "O": 0.95, "Hf": 0.05, "Ge": 0.0, "Pm": 0.0}, "lowest_empty_state_shares": {"Si": 0.02, "O": 0.58, "Hf": 0.03, "Ge": 0.36, "Pm": 0.02}, "threshold_shift_V": 0.019, "largest_force_left_eV_per_angstrom": 0.119, "dopants": {"Ge": {"effective_coordination_number": 3.9, "oxygen_bond_angstrom": 1.767, "share_of_its_oxygens_on_Si": 0.24, "share_of_its_oxygens_on_Hf": 0.47}, "Pm": {"effective_coordination_number": 4.12, "oxygen_bond_angstrom": 2.261, "share_of_its_oxygens_on_Si": 0.56, "share_of_its_oxygens_on_Hf": 0.33}}, "Si_O_Si_bridges": 44, "oxygens_on_one_Si": 8, "O_O_bonds": 0}, "structure_from_the_learned_potentials": {"cell_angstrom": [10.5, 10.5, 30.0], "elements": "Si O O Si Si O O O O Si O O O Si O Si O Si O O O O Si O Si Si Si Si O O Si O O O Si Si Si Si O O O O Si O O O Si O O O O O O O O Si O O O O O O O O O Si O Si O Si O Si O O O Hf O O Hf O Hf Hf Hf O O Hf Hf O Hf O O O Hf O Hf O O O O O Hf Hf O O Hf O Hf O O O O O O Hf Hf O O Hf O O O O O Hf O Hf O O O Hf O Hf O O O Hf Hf O O Hf O O O O O O Ge O O O O O O Pm O Ge O Ge O O Ge Ge O O O Pm Ge", "tags": "01111010111010101101110001110011001101001000010100111111110111100010000121221121212121122221121111212221221111211112212212112222221221121211212111111111111111111111111", "positions_angstrom": [[6.169, 8.598, 8.858], [2.473, 9.029, 10.623], [10.146, 3.178, 10.026], [1.366, 7.941, 10.133], [8.466, 4.404, 13.476], [3.147, 6.063, 7.098], [2.901, 5.575, 12.571], [7.966, 6.501, 6.355], [5.632, 7.905, 10.31], [8.4, 7.453, 12.567], [9.881, 1.409, 14.396], [3.481, 0.656, 8.518], [8.013, 3.25, 12.49], [1.668, 5.991, 7.789], [4.186, 8.316, 12.465], [1.436, 3.488, 6.489], [0.926, 7.208, 11.495], [2.953, 9.372, 12.167], [7.749, 8.847, 9.049], [1.731, 2.851, 14.684], [5.139, 1.228, 10.511], [0.855, 6.586, 13.835], [9.06, 3.06, 6.835], [9.16, 4.525, 7.479], [2.323, 1.757, 8.706], [0.987, 3.219, 10.935], [4.2, 4.66, 12.827], [1.355, 5.955, 12.409], [2.502, 4.258, 5.476], [5.231, 5.897, 5.698], [9.064, 8.08, 9.545], [9.958, 3.991, 14.061], [0.892, 1.212, 9.227], [1.892, 6.64, 9.268], [5.458, 7.463, 11.899], [0.36, 2.657, 13.853], [6.396, 6.218, 6.842], [0.512, 8.195, 13.918], [6.425, 4.864, 7.78], [9.197, 1.808, 7.868], [8.617, 5.906, 12.893], [5.918, 7.503, 7.698], [6.14, 3.351, 7.202], [2.119, 2.193, 7.153], [5.834, 2.175, 8.272], [2.37, 2.882, 10.022], [3.899, 4.96, 6.126], [0.357, 8.704, 15.462], [10.445, 3.09, 5.895], [4.702, 3.563, 6.453], [1.705, 9.099, 13.215], [3.382, 0.446, 12.274], [0.82, 4.676, 11.619], [0.741, 2.272, 12.303], [5.307, 5.821, 12.329], [4.625, 1.527, 12.036], [4.252, 3.166, 12.177], [8.937, 0.845, 10.323], [7.493, 2.953, 6.32], [4.058, 4.323, 14.479], [8.722, 7.689, 11.041], [0.078, 8.712, 9.504], [2.678, 7.42, 16.112], [9.209, 6.753, 8.686], [0.376, 6.528, 6.868], [5.028, 0.92, 8.937], [6.823, 7.916, 12.74], [9.854, 1.72, 9.351], [5.696, 10.062, 8.437], [9.309, 6.097, 7.238], [1.32, 4.409, 7.849], [3.064, 3.334, 15.485], [7.417, 10.138, 22.706], [8.286, 2.64, 16.481], [2.164, 2.402, 24.472], [5.668, 3.774, 22.996], [6.886, 6.481, 18.582], [3.934, 0.848, 18.816], [3.919, 6.358, 24.099], [2.121, 8.746, 20.818], [2.167, 3.772, 22.999], [5.654, 10.162, 19.294], [9.166, 9.024, 22.999], [5.666, 1.043, 20.747], [5.67, 5.212, 24.522], [7.447, 2.207, 20.411], [0.409, 7.358, 20.105], [7.416, 7.612, 22.515], [0.419, 6.359, 24.099], [0.414, 7.611, 22.514], [9.167, 7.654, 24.472], [7.361, 0.88, 18.878], [2.344, 10.094, 19.265], [5.669, 10.462, 24.522], [2.227, 4.685, 19.023], [4.734, 9.643, 15.045], [9.089, 6.211, 20.339], [9.26, 3.506, 20.846], [2.164, 7.652, 24.474], [9.13, 1.01, 20.608], [2.166, 9.023, 23.0], [7.419, 6.359, 24.098], [3.912, 7.611, 22.516], [2.473, 10.164, 16.892], [0.417, 1.11, 24.097], [0.417, 10.137, 22.708], [0.448, 1.994, 20.43], [5.644, 6.226, 20.651], [0.485, 0.387, 19.091], [8.641, 5.455, 17.05], [0.413, 2.361, 22.512], [5.629, 10.486, 17.119], [3.893, 1.946, 15.807], [9.397, 4.622, 19.119], [7.362, 7.479, 20.412], [9.167, 10.462, 24.522], [3.911, 2.361, 22.513], [5.656, 4.765, 19.185], [0.419, 4.888, 22.709], [2.168, 10.461, 24.523], [2.171, 3.546, 20.792], [5.664, 2.404, 24.468], [2.179, 6.23, 20.451], [3.912, 7.357, 20.362], [2.17, 5.211, 24.524], [3.918, 1.11, 24.097], [9.164, 2.404, 24.468], [3.918, 4.887, 22.709], [5.665, 7.653, 24.47], [9.168, 3.775, 22.996], [7.57, 0.124, 14.959], [7.418, 1.11, 24.095], [3.916, 10.137, 22.709], [2.264, 1.008, 20.748], [3.967, 6.023, 18.619], [5.667, 9.025, 22.998], [3.941, 2.185, 20.44], [7.413, 2.363, 22.512], [5.707, 3.535, 20.862], [9.008, 10.131, 19.016], [9.168, 5.212, 24.522], [9.246, 8.74, 20.698], [7.418, 4.89, 22.706], [5.684, 8.779, 20.904], [5.916, 4.48, 17.017], [9.456, 8.416, 13.38], [7.506, 4.203, 16.379], [0.478, 3.315, 18.847], [4.047, 8.796, 18.954], [2.774, 4.324, 16.716], [4.007, 3.548, 18.977], [5.848, 1.175, 12.971], [7.374, 4.604, 14.69], [4.408, 6.189, 16.259], [7.246, 8.908, 18.924], [4.021, 0.284, 16.296], [6.902, 7.935, 16.151], [6.382, 9.594, 15.739], [9.39, 8.018, 18.029], [0.511, 5.835, 18.69], [1.569, 8.557, 16.703], [8.83, 1.111, 15.829], [1.279, 8.438, 18.428], [7.508, 3.749, 18.989], [9.347, 0.08, 17.047], [8.005, 1.023, 12.352], [8.011, 7.208, 17.433]]}, "structure_after_r2SCAN": {"cell_angstrom": [10.5, 10.5, 30.0], "elements": "Si O O Si Si O O O O Si O O O Si O Si O Si O O O O Si O Si Si Si Si O O Si O O O Si Si Si Si O O O O Si O O O Si O O O O O O O O Si O O O O O O O O O Si O Si O Si O Si O O O Hf O O Hf O Hf Hf Hf O O Hf Hf O Hf O O O Hf O Hf O O O O O Hf Hf O O Hf O Hf O O O O O O Hf Hf O O Hf O O O O O Hf O Hf O O O Hf O Hf O O O Hf Hf O O Hf O O O O O O Ge O O O O O O Pm O Ge O Ge O O Ge Ge O O O Pm Ge", "tags": "01111010111010101101110001110011001101001000010100111111110111100010000121221121212121122221121111212221221111211112212212112222221221121211212111111111111111111111111", "positions_angstrom": [[6.169, 8.598, 8.858], [2.583, 9.056, 10.584], [10.177, 3.181, 9.998], [1.437, 7.991, 10.1], [8.807, 4.475, 13.357], [3.147, 6.063, 7.098], [3.006, 5.457, 12.423], [7.966, 6.501, 6.355], [5.698, 7.904, 10.303], [8.589, 7.487, 12.542], [10.232, 1.489, 14.22], [3.481, 0.656, 8.518], [8.32, 3.283, 12.442], [1.668, 5.991, 7.789], [4.315, 8.303, 12.443], [1.436, 3.488, 6.489], [1.044, 7.288, 11.491], [3.096, 9.374, 12.136], [7.749, 8.847, 9.049], [2.051, 2.919, 14.625], [5.184, 1.192, 10.49], [1.098, 6.565, 13.785], [9.06, 3.06, 6.835], [9.16, 4.525, 7.479], [2.323, 1.757, 8.706], [1.071, 3.308, 10.819], [4.362, 4.651, 12.715], [1.487, 5.967, 12.312], [2.502, 4.258, 5.476], [5.231, 5.897, 5.698], [9.117, 8.133, 9.502], [10.311, 4.092, 13.934], [0.892, 1.212, 9.227], [1.892, 6.64, 9.268], [5.596, 7.462, 11.884], [0.7, 2.749, 13.748], [6.396, 6.218, 6.842], [0.739, 8.166, 13.916], [6.425, 4.864, 7.78], [9.197, 1.808, 7.868], [8.892, 5.923, 12.64], [5.918, 7.503, 7.698], [6.14, 3.351, 7.202], [2.119, 2.193, 7.153], [5.834, 2.175, 8.272], [2.429, 2.94, 9.905], [3.899, 4.96, 6.126], [0.766, 8.641, 15.468], [10.445, 3.09, 5.895], [4.702, 3.563, 6.453], [1.852, 9.124, 13.17], [3.57, 0.427, 12.319], [0.87, 4.796, 11.412], [1.063, 2.398, 12.202], [5.436, 5.825, 12.237], [4.803, 1.504, 12.03], [4.416, 3.134, 12.131], [8.975, 0.839, 10.344], [7.493, 2.953, 6.32], [4.343, 4.386, 14.372], [8.889, 7.947, 11.061], [0.156, 8.726, 9.405], [3.263, 7.551, 15.897], [9.209, 6.753, 8.686], [0.376, 6.528, 6.868], [5.028, 0.92, 8.937], [6.979, 7.851, 12.738], [9.854, 1.72, 9.351], [5.696, 10.062, 8.437], [9.309, 6.097, 7.238], [1.32, 4.409, 7.849], [3.418, 3.364, 15.385], [8.078, 10.286, 22.539], [8.774, 2.759, 16.314], [2.824, 2.551, 24.305], [6.328, 3.922, 22.829], [7.562, 6.592, 18.464], [4.532, 0.983, 18.633], [4.58, 6.506, 23.932], [2.767, 8.883, 20.665], [2.828, 3.921, 22.832], [6.275, 10.302, 19.128], [9.827, 9.172, 22.832], [6.291, 1.189, 20.571], [6.33, 5.36, 24.356], [8.077, 2.347, 20.236], [1.051, 7.484, 19.994], [8.076, 7.76, 22.348], [1.08, 6.507, 23.932], [1.075, 7.759, 22.348], [9.828, 7.802, 24.305], [7.983, 1.022, 18.702], [2.951, 10.219, 19.102], [6.33, 10.61, 24.355], [2.831, 4.803, 18.916], [5.229, 9.719, 14.907], [9.729, 6.348, 20.218], [9.891, 3.645, 20.676], [2.825, 7.8, 24.307], [9.75, 1.145, 20.44], [2.827, 9.171, 22.833], [8.079, 6.507, 23.931], [4.572, 7.759, 22.349], [2.99, 10.24, 16.747], [1.078, 1.258, 23.93], [1.078, 10.285, 22.542], [1.068, 2.118, 20.27], [6.268, 6.382, 20.5], [1.097, 0.519, 18.919], [9.244, 5.585, 16.849], [1.074, 2.509, 22.346], [6.174, 10.597, 16.955], [4.293, 2.008, 15.65], [10.017, 4.783, 18.973], [8.01, 7.636, 20.248], [9.828, 10.61, 24.355], [4.571, 2.509, 22.346], [6.282, 4.921, 19.049], [1.08, 5.036, 22.542], [2.828, 10.609, 24.356], [2.8, 3.668, 20.644], [6.325, 2.552, 24.301], [2.827, 6.358, 20.32], [4.542, 7.503, 20.206], [2.831, 5.359, 24.357], [4.578, 1.258, 23.93], [9.825, 2.552, 24.301], [4.578, 5.035, 22.542], [6.326, 7.802, 24.304], [9.828, 3.923, 22.83], [8.024, 0.219, 14.82], [8.079, 1.258, 23.928], [4.577, 10.285, 22.542], [2.888, 1.139, 20.58], [4.575, 6.158, 18.44], [6.327, 9.173, 22.831], [4.567, 2.31, 20.273], [8.073, 2.511, 22.345], [6.367, 3.679, 20.696], [9.628, 10.263, 18.846], [9.829, 5.36, 24.355], [9.89, 8.884, 20.532], [8.079, 5.038, 22.54], [6.338, 8.933, 20.736], [6.47, 4.646, 16.912], [9.638, 8.346, 13.482], [8.051, 4.349, 16.276], [1.093, 3.454, 18.705], [4.669, 8.94, 18.807], [3.23, 4.367, 16.633], [4.632, 3.697, 18.84], [6.093, 1.189, 12.883], [7.785, 4.752, 14.6], [4.793, 6.082, 16.151], [7.858, 9.048, 18.744], [4.537, 0.359, 16.163], [7.452, 8.004, 15.995], [6.866, 9.634, 15.596], [9.98, 8.135, 17.888], [1.138, 5.973, 18.567], [2.121, 8.603, 16.569], [9.269, 1.209, 15.704], [1.899, 8.523, 18.307], [8.138, 3.886, 18.794], [9.929, 0.216, 16.874], [8.247, 1.131, 12.413], [8.613, 7.328, 17.257]]}, "notes_on_the_results": {"known_limit": "Where our DFT code holds a lanthanide's 4f shell in the core, it uses pslibrary's PAW files with an added f projector. That projector was set by agreement with VASP, so a repeat in VASP isn't wholly independent. "}, "run_times": ["melt and quench of 2 cells with the learned potential PET-MAD, 64 runs (167 atoms): 2,065 to 4,726 s each on 4 vCPUs (AMD EPYC, Intel Xeon).", "r²SCAN relaxation in our DFT code, 127 runs (167 atoms): 105 to 1,175 s each on 16 vCPUs (AMD EPYC, Intel Xeon).", "HSE06 single point in our DFT code, 4 runs (167 atoms): 451 to 855 s each on 16 vCPUs (AMD EPYC)."]}